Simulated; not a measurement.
{"formula": "KZn2(BO3)Cl2", "space_group": "R32", "property": "large polarons", "method": {"name": "r²SCAN, by Fröhlich's model and Feynman's solution of it, from the band masses, the Born charges and the vibrations at Γ", "program": "dft", "known_error": "In our tests on six simple semiconductors and halides, the electrons' coupling lay within 20% of the value that follows from measurements in five (listed by Devreese, arXiv:cond-mat/0004497) and was half of it in CuCl (whose measured phonon we took from memory), and holes, edges of d or f bands and compounds of Pb, Bi or Po weren't tested."}, "notes": ["Masses are in electron masses, at the polar phonons' energy from each band edge, and α is the Fröhlich coupling. The model leaves out short-range forces, which can trap a carrier whatever its α.", "Here k is in the reciprocal vectors of the cell that is given.", "The remaining notes are on the crystal's structure and ground state.", "The gap in r²SCAN is typically 20 to 30% too narrow, by our tests."], "caution": "Some of these results are doubtful; see the notes after them.", "structure": {"cell": {"a": 4.948, "c": 26.383}, "sites": [["K", "3a", 0, 0, 0], ["Zn", "6c", 0, 0, 0.1944], ["B", "3b", 0, 0, 0.5], ["O", "9e", 0.2774, 0, 0.5], ["Cl", "6c", 0, 0, 0.2798]], "relaxed_in": "r²SCAN", "starting_structure": "a calculated one from the Materials Project"}, "values": {"electron_frohlich_coupling": 3.16, "electron_polaron_binding_meV": 121, "electron_polaron_mass_m_e": 0.98, "hole_frohlich_coupling": 7.85, "hole_polaron_binding_meV": null, "hole_polaron_mass_m_e": null, "mean_longitudinal_polar_phonon_meV": 37}, "ground_state": {"method": "r²SCAN", "program": "dft", "energy_above_hull_meV_per_atom": 0, "magnetic_order": "none"}, "notes_on_the_results": {"notes": ["ε∞ is 2.40 and ε₀ is 4.97, and 1/ε∞ − 1/ε₀, as a mean over directions, is 0.215. The longitudinal polar modes that screen most lie between 14 and 162 meV. One mean stands for them only roughly.", "Electrons, at Γ: the conductivity mass is 0.50, and α uses ⟨√m⟩² = 0.50. Summed over the polar modes, α is 3.16, and with a mean phonon of 37 meV the length √(ħ/2mω) is 14.4 Å. The polaron is bound by 121 meV, and its mass is 0.98.", "Holes, at a point near k = (0.33, 0.33, 0.5): the conductivity mass is 2.0, and α uses ⟨√m⟩² = 2.8. Summed over the polar modes, α is 7.85, and with a mean phonon of 35 meV the length √(ħ/2mω) is 6.3 Å. The polaron is bound by 326 meV, and its mass is 290. With the band's anisotropy, the coupling is taken to add to the polaron's mass as α = 10.47 would in a round band. By direction and band, the masses run from about 1.3 to 40 or more, so one mass stands for them only roughly. The polaron's binding and mass count as no value, since so strongly coupled a carrier may well trap itself and hop, which a large polaron's model doesn't describe."]}, "run_times": {"this_property": ["r²SCAN DFPT Γ-point phonons, permittivity and Born charges with their ground state (9 atoms, 50 k-points, further k-points of its own for the field's response): 16 s on 16 vCPUs (AMD EPYC).", "r²SCAN single point with band energies, 2 runs (9 atoms, 50 k-points): 7 s (bands at 1 k-point) and 12 s (bands at 56 k-points) on 4 vCPUs (AMD EPYC).", "r²SCAN single point with band energies (9 atoms, 50 k-points, bands at 197 k-points): 12 s on 16 vCPUs (AMD EPYC).", "Together these used 8.7 vCPU-minutes."]}}